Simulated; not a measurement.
{"formula": "MoFe5", "space_group": "F-43m", "property": "magnetic ground state among collinear orders", "method": {"name": "r²SCAN", "program": "dft", "known_error": "On metals of V to Ni other than oxides and halides in our tests, it told rightly whether a magnet has a net moment or is an antiferromagnet in 82 of 96, made strong magnets' net moments 14% too large on average, and gave moments to 13 of 22 that have no magnetic order. Its competing phases and elements may have used any of our builds. Put on one zero, their energies agreed within 0.13 meV per atom in nine of ten, but about one magnetic run in fifty ended in another state."}, "notes": ["The moments are spins alone, and a site's is that within a sphere whose radius is about 0.4 of its atom's shortest bond.", "A label such as Fe1 counts that element's sites, in the structure's order.", "Moments that are too large can reverse the polarisation's sign, as they do in iron.", "r²SCAN puts the magnetic metals Cr, Fe and Co too low in energy beside many of their compounds, so one that has been made can seem unstable, most of all where that element is among its competing phases.", "In our tests r²SCAN made most magnetic metals' net moments too large, a few by over half. A weak moment can be several times too large, and even a large one may not be real."], "caution": "Some of these results are doubtful; see the notes after them.", "values": {"magnetic_order": "ferrimagnetic", "kind_of_order_is_decided_in_this_method": true, "net_moment_μB_per_formula_unit": 11.45, "magnetisation_T": 1.78, "site_moments_μB": {"Mo": -0.96, "Fe1": 3.12, "Fe2": 2.51}, "spin_polarisation_at_fermi_level_percent": -33, "list_of_orders": [{"order": "parallel spins on Fe1 and Fe2 with Mo opposed", "energy_meV_per_magnetic_atom": 0}, {"order": "spins opposed in 1/4 of the Fe2–Fe2 pairs at 2.37 Å and 1/4 of the Fe1–Fe2 pairs at 2.77 Å", "energy_meV_per_magnetic_atom": 99}, {"order": "spins opposed in 1/3 of the Fe2–Fe2 pairs at 2.37 Å and 1/3 of the Fe1–Fe2 pairs at 2.77 Å", "energy_meV_per_magnetic_atom": 145}]}, "structure": {"cell": {"a": 6.693}, "sites": [["Mo", "4a", 0, 0, 0], ["Fe", "4c", 0.25, 0.25, 0.25], ["Fe", "16e", 0.6249, 0.6249, 0.6249]], "relaxed_in": "r²SCAN", "starting_structure": "a calculated one from the Alexandria database"}, "ground_state": {"method": "r²SCAN", "program": "dft", "energy_above_hull_meV_per_atom": 173}, "notes_on_the_results": {"notes": ["By their coarse meshes of k-points, the list's energies can be several meV off.", "The polarisation is averaged over about 0.1 eV, and is negative since it favours the minority spin.", "This is the lowest state found from 12 collinear starts. The list's distances and energies, per Fe, are from rougher runs with fewer k-points, on the structure relaxed from parallel spins. With the two compared states relaxed and with the full k-points, the best other state whose large spins aren't parallel lies 89 meV per Fe higher. The list leaves out further states, from +153 up."]}}